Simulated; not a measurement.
{"formula": "Mg3(PO4)2", "space_group": "P2_1/c", "property": "effective masses", "method": {"name": "r²SCAN without spin–orbit coupling or phonons, as the bare bands' conductivity masses, averaged over each edge's carriers at 300 K", "program": "The DFT code and BoltzTraP2 26.3.1"}, "notes": ["A carrier's mass is the harmonic mean over directions.", "The distance to the next band is the least at one k-point, among the states within 0.1 eV of the edge.", "Values are capped at 50 mₑ. A heavier mass is only rough, and the interpolation's noise can make it far too light.", "Coordinates of k are in the reciprocal axes of the conventional cell.", "The remaining notes are on the crystal's structure and ground state.", "The gap in r²SCAN is typically 20 to 30% too narrow, by our tests."], "caution": "Some of these results are doubtful; see the notes after them.", "values": {"electron_mass_mₑ": 0.51, "electron_masses_by_direction_mₑ": {"at 16° from c": 0.51, "along b": 0.51, "at 16° from the normal to the bc plane": 0.52}, "electron_density_of_states_mass_mₑ": 0.51, "effective_density_of_conduction_states_at_300_K_per_cm3": 9.1e+18, "conduction_bottom_at": "Γ", "distance_to_the_next_conduction_band_eV": 2.14, "hole_mass_mₑ": 6.8, "hole_masses_by_direction_mₑ": {"along a": 2.6, "normal to the ab plane": 27, "along b": "over 50"}, "hole_density_of_states_mass_mₑ": 13, "effective_density_of_valence_states_at_300_K_per_cm3": 1.1e+21, "valence_top_at": "near k = (0, 0, 0.33)", "distance_to_the_next_valence_band_eV": 0.0}, "structure": {"cell": {"a": 5.084, "b": 8.209, "c": 8.848, "beta": 120.92}, "sites": [["Mg", "2a", 0, 0, 0], ["Mg", "4e", 0.0118, 0.1435, 0.6076], ["P", "4e", 0.3363, 0.6952, 0.301], ["O", "4e", 0.1823, 0.6355, 0.7394], ["O", "4e", 0.1922, 0.5752, 0.145], ["O", "4e", 0.26, 0.6449, 0.4416], ["O", "4e", 0.3173, 0.1989, 0.1234]], "relaxed_in": "r²SCAN", "starting_structure": "a measured one from the Crystallography Open Database"}, "ground_state": {"method": "r²SCAN", "program": "dft", "energy_above_hull_meV_per_atom": 0, "magnetic_order": "none"}, "notes_on_the_results": {"notes": ["Holes, whose edge lies at a point near k = (0, 0, 0.33): 2.60 mₑ along a, 27.1 normal to the ab plane and 53 along b, with a harmonic mean of 6.81. Their density-of-states mass, with all bands and valleys, is 12.6 mₑ. At the edge's own wavevector, the next band lies 0.03 eV lower. Among the states within 0.1 eV of the edge, that vertical distance falls to zero."], "on_the_method": {"known_error": "We have no test on bands as narrow as its holes', whose masses depend strongly on the functional, and whose real carriers often hop as small polarons, while in our tests the electrons' masses of 12 semiconductors were 8% off HSE06's."}}, "run_times": {"this_property": ["r²SCAN single point with band energies, 5 runs (26 atoms, 36 k-points): from 9 s (bands at 58 k-points) to 31 s (bands at 320 k-points) on 16 vCPUs (AMD EPYC), summing to 1.8 min.", "r²SCAN single point with band energies (26 atoms, 36 k-points, bands at 1 k-point): 26 s on 4 vCPUs (Intel Xeon).", "BoltzTraP2, band interpolation and Boltzmann transport (26 atoms, 10 bands, 399 irreducible k-points): 5 s on 4 vCPUs (AMD EPYC).", "Together these used 30 vCPU-minutes."]}}